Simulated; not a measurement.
{"formula": "RbLaMo2O8", "space_group": "P4/nnc", "property": "relaxed structure and formation energy", "method": {"name": "r²SCAN", "program": "our DFT code", "known_error": "On oxides and halides in our tests, it missed measured formation enthalpies by 0.07 eV per atom and volumes by 1% on average. Its competing phases and elements may have used any of our builds. Put on one zero, their energies agreed within 0.13 meV per atom in nine of ten, but about one magnetic run in fifty ended in another state."}, "notes": ["A learned potential took the relaxation's first steps, and DFT finished it. No distortion of lower symmetry was looked for, except any that an order of spins or orbitals brings, so the crystal may be unstable against one.", "The hull is built from a list of measured and predicted phases of these elements, in the same method. Most of those were relaxed by a learned potential and then loosely by DFT, which in a few left the potential's cell as it was.", "In our tests the cohesive energies of 22 transition metals missed by 0.4 eV per atom on average, and a compound carries its elements' errors in proportion.", "The formation energy is relative to bcc Rb, double hcp La, bcc Mo and O₂ molecules.", "In a wide-gap oxide of Ti, V, Nb, Ta, Mo or W, the gap in r²SCAN is typically 0 to 15% below the measured edge of absorption, by our tests."], "values": {"formation_energy_eV_per_atom": -2.635, "energy_above_hull_meV_per_atom": 0, "cohesive_energy_eV_per_atom": 5.86, "band_gap_eV": 4.25, "gap_is_direct": true, "least_direct_gap_eV": 4.25, "density_g_per_cm3": 4.59, "volume_Å3_per_atom": 16.42, "magnetic_order": "none", "dimensions_of_bonding": 3, "is_polar": false, "nearest_neighbours_Å": {"Mo–O": 1.77, "La–O": 2.51, "Rb–O": 3.06}, "neighbours": {"Rb": "8 O at 3.06 Å", "La": "8 O at 2.51 Å [LaO₈ square antiprism]", "Mo": "4 O at 1.77 Å [MoO₄ tetrahedron]", "O": "1 Mo at 1.77 Å, 1 La at 2.51 Å and 1 Rb at 3.06 Å"}, "lowest_mixture_of_other_formulas": [{"formula": "La2Mo3O12", "space_group": "C2/c", "share_of_atoms": 0.567, "formation_energy_eV_per_atom": -2.736, "structure_is_from": "the Materials Project"}, {"formula": "Rb5LaMo4O16", "space_group": "P2/m", "share_of_atoms": 0.433, "formation_energy_eV_per_atom": -2.441, "structure_is_by_analogy": true}], "energy_above_that_mixture_meV_per_atom": -27}, "structure": {"origin_choice": 2, "cell": {"a": 6.376, "c": 9.695}, "sites": [["Rb", "2a", 0.25, 0.25, 0.25], ["La", "2b", 0.25, 0.25, 0.75], ["Mo", "4d", 0.25, 0.75, 0], ["O", "16k", 0.0597, 0.6346, 0.1091]], "relaxed_in": "r²SCAN", "before_relaxation": {"source": "a calculated one from the Materials Project", "space_group": "P4/nnc", "origin_choice": 2, "cell": {"a": 6.496, "c": 9.812}, "sites": [["Rb", "2a", 0.25, 0.25, 0.25], ["La", "2b", 0.25, 0.25, 0.75], ["Mo", "4d", 0.25, 0.75, 0], ["O", "16k", 0.0562, 0.6405, 0.1093]]}}, "notes_on_the_results": {"notes": ["Through its 8 O, La shares corners with 8 Mo. Through its 4 O, Mo shares corners with 4 La. That count leaves out Rb.", "An estimate puts this formula's other structure higher. It rests on a stored DFT result in VASP's r²SCAN, shifted by a fit to the scale of our DFT code's r²SCAN. Only the shift depends on a structure that a learned potential relaxed. The nearest is in space group C2/c, and is estimated to lie about 10 meV per atom higher.", "The relaxed crystal is itself among the listed phases, one from the Materials Project, and the Materials Project or the COD lists a sample in its space group.", "No moments survive from a start with parallel spins.", "The band gap is direct, at Γ. The valence bands are as high at A, to within 0.01 eV. The conduction bands are as low at a point near k = (0, 0, 0.17), to within 0.01 eV. Here k is in the reciprocal axes of the conventional cell."]}, "run_times": {"relaxation_and_ground_state": ["Our DFT code, r²SCAN single point, 2 runs (24 atoms): 10 s (96 k-points) and 16 s (36 k-points, spin-polarised) on 4 vCPUs (AMD EPYC).", "Our DFT code, r²SCAN relaxation (24 atoms, 36 k-points, 6 steps): 12 s on 16 vCPUs (AMD EPYC).", "Our DFT code, r²SCAN single point with band energies (24 atoms, 36 k-points, bands at 42 k-points): 10 s on 16 vCPUs (AMD EPYC).", "Our DFT code, r²SCAN single point with band energies (24 atoms, 36 k-points, bands at 6 k-points): 19 s on 4 vCPUs (AMD EPYC).", "Together these used 8.9 vCPU-minutes."]}}